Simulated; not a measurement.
{"formula": "LaRu2RhB2", "space_group": "Cmmm", "property": "surface energy and work function", "of": {"face": "(0 0 1)", "terminations": ["Ru2Rh, with LaB2 at 1.50 Å beneath it as cut", "LaB2, with Ru2Rh at 1.50 Å beneath it as cut"]}, "method": {"name": "r²SCAN on a slab", "program": "dft", "known_error": "In our r²SCAN tests, work functions were 0.2 eV too low on average and up to 0.7 (37 faces of 16 crystals), and five elements' mean surface energies within 21% of measurement; compounds' are untested."}, "notes": ["The surface stress is rough: in our test on one face of a metal, it went from 0.8 to 1.9 N/m with the mesh and the thickness.", "The cut breaks 14.8 La–Ru (3.16 Å), 14.8 Ru–B (2.19 Å), 7.4 La–Rh (3.20 Å), 7.4 Rh–B (2.24 Å), 7.4 Ru–Ru (3.01 Å), 3.7 La–La (3.01 Å) and 3.7 Rh–Rh (3.01 Å) bonds per nm², for the two new faces together.", "The slab's two sides differ, so its energy and stress are their means, and any pair of numbers is in the order of the terminations.", "The slab is bare and stoichiometric. A learned potential (PET-OMat) chose its cut and starting positions, from which r²SCAN relaxed it, with its middle held. A reconstruction may have been missed, and no other thickness was tried."], "structure": {"cell": {"a": 5.639, "b": 9.587, "c": 3.008}, "sites": [["La", "2a", 0, 0, 0], ["Ru", "4f", 0.25, 0.25, 0.5], ["Rh", "2c", 0.5, 0, 0.5], ["B", "4i", 0, 0.3269, 0]], "relaxed_in": "r²SCAN", "starting_structure": "a guess, made by putting other elements into another crystal's structure, and relaxing or resizing it with learned potentials", "slab": {"atoms": 30, "thickness_A": 15.0, "surface_cell": {"a": 5.56, "b": 5.56, "gamma": 119.1}}}, "values": {"mean_surface_energy_J_per_m2": 2.22, "work_function_eV": [4.34, 1.83], "mean_tensile_surface_stress_averaged_over_directions_N_per_m": -1.0, "outer_atoms_move_out_from_slab_middle_A": [{"Ru": -0.26, "Rh": -0.28}, {"La": 0.23, "B": -0.24}]}, "ground_state": {"method": "r²SCAN", "program": "dft", "energy_above_hull_meV_per_atom": 28, "magnetic_order": "none"}, "notes_on_the_results": {"notes": ["Another cut of this face gives 2.14 J/m²."]}, "run_times": {"this_property": ["The learned potential PET-OMat, first guess at the structure, which DFT may not use (6 atoms): 8 s on 4 vCPUs (AMD EPYC).", "The learned potential PET-OMat, screening and relaxations of candidate slabs, 3 runs (at most 112 atoms): from 56 s (1 face) to 2.8 min (12 faces) on 16 vCPUs (AMD EPYC), summing to 4.7 min.", "r²SCAN relaxation in a fixed cell, 6 runs (cell with vacuum, 6 steps): from 22 s (18 atoms, 84 k-points) to 93 s (60 atoms, 28 k-points) on 16 vCPUs (AMD EPYC), summing to 5.0 min.", "r²SCAN single point, 11 runs: from 13 s (6 atoms, 2,520 k-points) to 90 s (60 atoms, 60 k-points, cell with vacuum) on 16 vCPUs, summing to 6.3 min.", "r²SCAN single point (6 atoms, 2,200 k-points): 34 s on 4 vCPUs (Intel Xeon).", "Together these used 4.3 vCPU-hours.", "These runs were for 6 cuts of its faces together."]}}